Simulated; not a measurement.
{"formula": "Sr3Fe2Cu2As4", "space_group": "P2/c", "property": "magnetic ground state among collinear orders", "method": {"name": "r²SCAN", "program": "dft", "known_error": "On metals of V to Ni other than oxides and halides in our tests, it told rightly whether a magnet has a net moment or is an antiferromagnet in 82 of 96, made strong magnets' net moments 14% too large on average, and gave moments to 13 of 22 that have no magnetic order. Its competing phases and elements may have used any of our builds. Put on one zero, their energies agreed within 0.13 meV per atom in nine of ten, but about one magnetic run in fifty ended in another state."}, "notes": ["The moments are spins alone, and a site's is that within a sphere whose radius is about 0.4 of its atom's shortest bond.", "r²SCAN puts the magnetic metals Cr, Fe and Co too low in energy beside many of their compounds, so one that has been made can seem unstable, most of all where that element is among its competing phases.", "Plain r²SCAN's moments in the antiferromagnetic metals that we tested were about right where the measured ones are large, but 1 to 2 μB too high where those are about 2 μB or less. Plain r²SCAN also gives moments, small or large, to many metals that have no magnetic order."], "caution": "Some of these results are doubtful; see the notes after them.", "values": {"magnetic_order": "antiferromagnetic", "kind_of_order_is_decided_in_this_method": true, "net_moment_μB_per_formula_unit": 0.0, "site_moments_μB": {"Fe": [3.14, -3.14]}, "list_of_orders": [{"order": "the ground state's order (spins opposed in 1/3 of the Fe–Fe pairs at 2.87 Å, 2/3 at 5.05 Å and 2/3 at 14.69 Å)", "energy_meV_per_magnetic_atom": -141}, {"order": "spins opposed in 1/3 of the Fe–Fe pairs at 2.87 Å, all at 5.05 Å and 1/3 at 14.69 Å", "energy_meV_per_magnetic_atom": -124}, {"order": "spins opposed in 1/3 of the Fe–Fe pairs at 2.87 Å, all at 5.05 Å and 2/3 at 14.69 Å", "energy_meV_per_magnetic_atom": -123}, {"order": "spins opposed in 2/3 of the Fe–Fe pairs at 2.87 Å, none at 5.05 Å and 2/3 at 14.69 Å", "energy_meV_per_magnetic_atom": -112}, {"order": "parallel spins", "energy_meV_per_magnetic_atom": 0}, {"order": "spins opposed in all of the Fe–Fe pairs at 2.87 Å, all at 5.05 Å and all at 14.69 Å", "energy_meV_per_magnetic_atom": 71}]}, "structure": {"cell": {"a": 15.961, "b": 4.175, "c": 7.222, "beta": 90.86}, "sites": [["Sr", "2e", 0, 0.2499, 0.25], ["Sr", "4g", 0.2736, 0.2408, 0.259], ["Fe", "4g", 0.4518, 0.2296, 0.596], ["Cu", "4g", 0.1372, 0.2508, 0.9211], ["As", "4g", 0.1357, 0.2504, 0.5878], ["As", "4g", 0.3976, 0.2697, 0.9313]], "relaxed_in": "r²SCAN", "starting_structure": "a calculated one from the Alexandria database"}, "ground_state": {"method": "r²SCAN", "program": "dft", "energy_above_hull_meV_per_atom": 43}, "notes_on_the_results": {"notes": ["By their coarse meshes of k-points, the list's energies can be several meV off.", "The crystal's relaxation began in space group P-3m1 with 11 atoms in the primitive cell, and didn't keep that symmetry.", "Spins are parallel out to 2.83 Å, and opposed in all of the Fe–Fe pairs at 3.07 Å and in none at 4.09 Å. The spins form (110) layers 1.9 to 2.2 Å apart, two up and two down.", "This is the lowest state found from ten collinear starts. The list's distances and energies, per Fe, are from rougher runs with fewer k-points, on the structure relaxed from parallel spins. With the two compared states relaxed and with the full k-points, this state lies 179 meV per Fe below parallel spins. The list leaves out further states, from −111 up."]}}